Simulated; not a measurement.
{"subject": "A step of wet etching: the Si–O bond of Si(CH₃)₃–OSiH₃, attacked in water by HF with H₃O⁺, with 3 further water molecules", "context": "The cluster is a free molecule that stands for one site of a low-k organosilicate, with no lattice to hold it. The etchant is met in acidified HF. Clusters and etchants are crossed systematically, so this needn't be a workable etch, and one step's rate isn't a film's etch rate.", "cluster_smiles": "C[Si:1](C)(C)[O:2][SiH3]", "etchant_smiles": "[FH:3].[OH3+]", "numbered_atoms": "1 is the centre, 2 leaves it, and 3 or an atom like it attacks. Protons on N, O, S and halogens are free to move, so the names are of the starting forms.", "total_charge": 1, "method": {"search": "A learned potential (OrbMol-v2), with a correction for the solvent that we fitted to DFT, searched at random for the complexes, intermediates and saddles, with protons passing directly or by way of the other molecules. It kept only paths on which the named etchant breaks the named bond, though a water may bind the centre too, and which leave the cluster's other bonds whole. So an attack by another of the molecules, on another bond or on a capping group may be faster. Most of that search ran on a quicker network that we taught to copy the potential, which then refined the lowest. All structures are closed shells, so no path by way of radicals, or of the solid's own electrons and holes, was searched.", "structures_and_vibrations": "B3LYP-D4 in PySCF, in a C-PCM continuum of water with SMD's radii (but at least 2 Å for metals), then converged the lowest candidates, followed each saddle downhill to both its ends by relaxations in short steps, and gave the vibrations, by differences of its forces. Its basis is def2-SVP on H to F, and def2-TZVP on heavier atoms without the main groups' f functions, with diffuse functions on N, chalcogens and halogens. Every structure, vibration and energy here is from DFT or beyond. ", "energies": "Final energies are single points by PySCF, in the def2-TZVPD basis with density fitting, in SMD's continuum of water at 25 °C, with SMD18's radii for Br and I and at least 2 Å for each metal. Elements past Kr have def2's scalar-relativistic core potentials, and there is no other relativity, no spin–orbit coupling and no counterpoise correction. The second continuum is C-PCM, with 1.2 times the van der Waals radii (1.32 Å for H, and at least 2.4 Å for metals) and no surface tensions. The values in a vacuum are on the same structures. There most ions with two or more negative charges don't bind their last electrons, which only the basis holds in. CCSD(T) is a composite estimate of its basis limit in a vacuum, with ωB97M-V's solvation energy added: Hartree–Fock in quadruple zeta, MP2's correlation extrapolated from triple and quadruple zeta (both by PySCF), and Psi4's DLPNO-CCSD(T) less its local MP2 in triple zeta, with its normal cut-offs, but for a tight one on pairs and looser ones on triples. The bases are jun-cc-pV(n+d)Z for H, B to F and Al to Cl, cc-pwCVnZ for the d block, and aug-cc-pwCVnZ less its highest diffuse shell for the heavier p block, with core potentials from Cu on. The d block's outer cores and the heavier p block's d shells are correlated, and other cores are frozen. On 14 small reactions of ours, the local approximation was 0.014 eV (0.6% of their mean size) from canonical CCSD(T) on average, and at most 0.04 eV (3%), and bound every complex a little too weakly.", "charges_and_bond_orders": "Charges, Wiberg's bond orders (both in intrinsic atomic orbitals) and frontier levels are ωB97M-V's in SMD. Atoms are numbered by their lines in that point's own structure, and angles are in degrees.", "free_energies": "A free energy adds to each method's energy the zero-point and thermal terms of a rigid rotor and harmonic oscillator, with Grimme's free-rotor entropy for soft modes, at 1 mol/L. Each state is the lowest arrangement that was found for it, with no symmetry number or entropy of conformers, so values are for one bond. Changes of conformer and of hydrogen bonds, the moves of protons away from an intermediate's centre or within the reactants' and products' complexes, and a metal's uptake of water are all taken to be fast.", "barriers_and_rates": "The barrier is the largest rise in free energy along the path, from the separate reactants, their complex, or any intermediate that is reached before that rise's top. B3LYP-D4, with estimated thermal terms, judges which minima off the path are so reached. But where such a minimum seemed deep enough to raise the barrier, and its way in lay within about 30 kJ/mol of that top, ωB97M-V at 25 °C settles it for all methods. Every method's barrier is along the path that is lowest by ωB97M-V, which needn't be its own lowest. Rates are Eyring's, with no tunnelling or recrossing. The continuum is that of pure water at 25 °C at every temperature, which is a rough stand-in for a hot or concentrated bath, and its own entropy is counted in the energy. Bringing molecules together costs a gas's entropy here, so a barrier from the separate reactants probably grows too fast with temperature, by roughly 15 kJ/mol in 100 K, and these rates give no reliable activation energy."}, "known_errors": "These calculations missed their check against measurements, in every method. On 31 measured rates of molecules in water, ωB97M-V's barriers are 13 kJ/mol (17%) off on average, which is over a hundredfold in rate. It orders 49 of 53 clearly different pairs of molecules' rates rightly, but its differences are about as far off as the measured ones are large. Against 19 etch rates of Si, Ge and their compounds, each taken as one site's barrier, it's 27 kJ/mol (30%) off, and orders only 16 of 21 clear pairs rightly, so it doesn't predict selectivities. Its 22 activation energies are 30 kJ/mol (51%) too low on average. No molecule tested an oxidation, fluoride's attack on Si, or any bond of Si or Ge but Si–O, and nothing tested HfO₂, ZrO₂, a low-k film or any III–V compound but AlN. For Si–O bonds, ωB97M-V's barriers are 13 kJ/mol (19%) too high on average for four methylsiloxanes with H₃O⁺ and OH⁻, but 30 (30%) too low against six etch rates of silica. In our own tests, three new searches in place of the one, with an earlier and less thorough way of following them up, moved 102 barriers by 4 kJ/mol (6%) on average, 13 of them by over 10, and by at most 26. Converging and vibrating the structures again in a triple-zeta basis on every atom moved 21 smaller cases' barriers by 1.2 kJ/mol (1.4%) on average, and by at most 4. The forces leave out the grid's response. Adding it, on a finer grid, moved 34 structures' free energies by 0.3 kJ/mol on average (0.4% of a typical barrier), and by at most 3.", "separate_reactants": {"about": "The zero of every level is the cluster alone at 1 mol/L, and the etchant together with its waters at 1 mol/L, each in the continuum. That leaves out the coming together of HF and H₃O⁺ from a dilute bath, whose free energy is +21 kJ/mol by ωB97M-V at 1 mol/L, from three waters round each.", "cluster": {"centre": "Si2", "centre's_charge": 1.59, "centre's_neighbours": [{"atoms": "Si2–O5", "group": "O(Si), which leaves", "length_ang": 1.673, "bond_order": 0.7, "charge": -1.01, "hydrogen_bonds_accepted": 0}, {"atoms": "Si2–C1", "group": "CH₃", "length_ang": 1.865, "bond_order": 0.82, "charge": -0.92, "angle_from_the_leaving_atom": 108}, {"atoms": "Si2–C3", "group": "CH₃", "length_ang": 1.862, "bond_order": 0.84, "charge": -0.91, "angle_from_the_leaving_atom": 107}, {"atoms": "Si2–C4", "group": "CH₃", "length_ang": 1.865, "bond_order": 0.82, "charge": -0.92, "angle_from_the_leaving_atom": 108}], "highest_filled_eV": -10.222, "lowest_empty_eV": 1.002}, "etchant_with_its_waters": {"molecules": "HF + H₃O⁺ + 3 H₂O", "highest_filled_eV": -12.274, "imaginary_modes_counted_as_real_per_cm": ["30i"]}}, "mechanism": "direct: no adduct of the new group was found to lie on the path", "lowest_path_found": [{"point": "the reactants' complex", "molecules": "Si₂C₃H₁₂O + HF + H₃O⁺ + 3 H₂O", "free_energy_at_25_C_kJ_per_mol": {"ωB97M-V": 24.1, "PBE0-D3(BJ)": 20.8, "r²SCAN-D4": 23.9, "LC-ωPBE-D3(BJ)": 23.2, "CCSD(T)": 25.8, "ωB97M-V in C-PCM": 28.5}, "energy_without_thermal_terms_by_ωB97M-V_kJ_per_mol": -33.8, "centre": "Si2", "centre's_charge": 1.57, "centre's_neighbours": [{"atoms": "Si2–O5", "group": "O(Si), which leaves", "length_ang": 1.704, "bond_order": 0.66, "charge": -0.98, "hydrogen_bonds_accepted": 1}, {"atoms": "Si2–C1", "group": "CH₃", "length_ang": 1.862, "bond_order": 0.85, "charge": -0.91, "angle_from_the_leaving_atom": 108}, {"atoms": "Si2–C3", "group": "CH₃", "length_ang": 1.86, "bond_order": 0.84, "charge": -0.91, "angle_from_the_leaving_atom": 107}, {"atoms": "Si2–C4", "group": "CH₃", "length_ang": 1.858, "bond_order": 0.85, "charge": -0.9, "angle_from_the_leaving_atom": 106}], "imaginary_modes_counted_as_real_per_cm": ["10i"]}, {"point": "saddle 1", "what": "Between the two ends of its descents, Si2–F7 forms, Si2–O5 breaks, H24 moves from F7 to O8, H26 moves from O9 to O5 and H27 moves from O8 to O11.", "unstable_mode_per_cm": "252i", "that_mode_mostly_changes": ["F7–H24", "O8–H24", "Si2–F7"], "free_energy_at_25_C_kJ_per_mol": {"ωB97M-V": 79.5, "PBE0-D3(BJ)": 86.4, "r²SCAN-D4": 85.5, "LC-ωPBE-D3(BJ)": 83.8, "CCSD(T)": 87.6, "ωB97M-V in C-PCM": 80.7}, "energy_without_thermal_terms_by_ωB97M-V_kJ_per_mol": 21.1, "centre": "Si2", "centre's_charge": 1.53, "centre's_neighbours": [{"atoms": "Si2–O5", "group": "OH(Si), which leaves", "length_ang": 1.906, "bond_order": 0.42, "charge": -0.85, "hydrogen_bonds_accepted": 0}, {"atoms": "Si2–C1", "group": "CH₃", "length_ang": 1.865, "bond_order": 0.87, "charge": -0.88, "angle_from_the_leaving_atom": 93}, {"atoms": "Si2–C3", "group": "CH₃", "length_ang": 1.867, "bond_order": 0.87, "charge": -0.88, "angle_from_the_leaving_atom": 95}, {"atoms": "Si2–C4", "group": "CH₃", "length_ang": 1.864, "bond_order": 0.87, "charge": -0.89, "angle_from_the_leaving_atom": 95}, {"atoms": "Si2–F7", "group": "F", "length_ang": 2.201, "bond_order": 0.2, "charge": -0.58, "hydrogen_bonds_accepted": 1, "angle_from_the_leaving_atom": 179}], "other_changing_bonds": [{"atoms": "O5–H26", "length_ang": 1.064, "bond_order": 0.58}, {"atoms": "F7–H24", "length_ang": 1.157, "bond_order": 0.39}, {"atoms": "O8–H24", "length_ang": 1.191, "bond_order": 0.43}, {"atoms": "O9–H26", "length_ang": 1.429, "bond_order": 0.24}]}, {"point": "the products' complex", "molecules": "SiC₃H₉F + SiH₄O + H₃O⁺ + 3 H₂O", "free_energy_at_25_C_kJ_per_mol": {"ωB97M-V": 9.5, "PBE0-D3(BJ)": 11.0, "r²SCAN-D4": 12.8, "LC-ωPBE-D3(BJ)": 14.2, "CCSD(T)": 9.0, "ωB97M-V in C-PCM": 10.2}, "energy_without_thermal_terms_by_ωB97M-V_kJ_per_mol": -50.1, "centre": "Si2", "centre's_charge": 1.65, "centre's_neighbours": [{"atoms": "Si2–O5", "group": "OH(Si), which leaves", "length_ang": 4.442, "bond_order": 0, "charge": -0.89, "hydrogen_bonds_accepted": 1}, {"atoms": "Si2–C1", "group": "CH₃", "length_ang": 1.854, "bond_order": 0.85, "charge": -0.92}, {"atoms": "Si2–C3", "group": "CH₃", "length_ang": 1.854, "bond_order": 0.85, "charge": -0.91}, {"atoms": "Si2–C4", "group": "CH₃", "length_ang": 1.854, "bond_order": 0.85, "charge": -0.92}, {"atoms": "Si2–F7", "group": "F", "length_ang": 1.674, "bond_order": 0.57, "charge": -0.57, "hydrogen_bonds_accepted": 1}]}], "barrier": {"at_25_C_kJ_per_mol": {"ωB97M-V": 79.5, "PBE0-D3(BJ)": 86.4, "r²SCAN-D4": 85.5, "LC-ωPBE-D3(BJ)": 83.8, "CCSD(T)": 87.6, "ωB97M-V in C-PCM": 80.7}, "range_over_the_methods_kJ_per_mol": 8.1, "that_range_as_percent_of_ωB97M-V's_barrier": 10, "by_ωB97M-V_it_runs": "from the separate reactants to saddle 1", "its_parts_by_ωB97M-V_kJ_per_mol": {"energy_in_a_vacuum": -26.2, "the_continuum": 47.3, "zero_point_energy": 5.6, "thermal_enthalpy": 1.7, "minus_T_times_entropy": 51.0}, "the_same_rise_by_the_structures'_B3LYP-D4_kJ_per_mol": 91.7}, "rates": [{"celsius": 25, "barrier_by_ωB97M-V_kJ_per_mol": 79.5, "log10_of_the_rate_per_second_with_1_mol_per_L_of_etchant_with_its_parts_together": {"ωB97M-V": -1.1, "PBE0-D3(BJ)": -2.4, "r²SCAN-D4": -2.2, "LC-ωPBE-D3(BJ)": -1.9, "CCSD(T)": -2.6, "ωB97M-V in C-PCM": -1.3}}, {"celsius": 80, "barrier_by_ωB97M-V_kJ_per_mol": 89.3, "log10_of_the_rate_per_second_with_1_mol_per_L_of_etchant_with_its_parts_together": {"ωB97M-V": -0.3, "PBE0-D3(BJ)": -1.4, "r²SCAN-D4": -1.2, "LC-ωPBE-D3(BJ)": -1.0, "CCSD(T)": -1.6, "ωB97M-V in C-PCM": -0.5}}], "net_reaction": {"about": "That bond's reaction with the neutral reagent, between separate molecules in the continuum with no explicit water, each at 1 mol/L but for water, which is pure. Against eight measured equilibria, ωB97M-V's net reactions are 28 kJ/mol (109%) too favourable for the four in which HF replaces a borate's OH, and 6 (47%) off on average for the rest. Against the NBS tables (Wagman et al., J. Phys. Chem. Ref. Data 11, Suppl. 2, 1982), ωB97M-V in SMD hydrates a lone HF 14 kJ/mol (43%) too weakly, and a water 4 kJ/mol (16%) too strongly, which by itself makes the side with HF too high.", "smiles": "C[Si](C)(C)O[SiH3] + F >> C[Si](C)(C)F + O[SiH3]", "free_energy_at_25_C_kJ_per_mol": {"ωB97M-V": -36.6, "PBE0-D3(BJ)": -34.0, "r²SCAN-D4": -38.8, "LC-ωPBE-D3(BJ)": -33.3, "CCSD(T)": -33.9, "ωB97M-V in C-PCM": -33.4}, "energy_without_thermal_terms_by_ωB97M-V_kJ_per_mol": -31.1}, "starts_in_the_search": 9886, "series": ["Si–OSiH₃, with OH or CH₃ on the centre, in which what changes is the number of CH₃ groups on the centre", "Si–OSiH₃, with F or CH₃ on the centre, in which what changes is the number of CH₃ groups on the centre", "Si–OSiH₃, with OSiH₃ or CH₃ on the centre, in which what changes is the number of CH₃ groups on the centre", "Si(CH₃)₂R–OSiH₃, in which what changes is the group R on the centre", "Si(CH₃)₃–OSiH₃ with each etchant"], "structures_ang": {"the separate cluster": ["C 0.764 1.252 1.228", "Si 0.421 -0.185 0.090", "C 1.201 -1.754 0.718", "C 0.972 0.202 -1.650", "O -1.230 -0.450 0.065", "Si -2.669 0.259 -0.264", "H 1.847 1.455 1.278", "H 0.409 1.042 2.251", "H 0.264 2.168 0.873", "H 2.298 -1.651 0.758", "H 0.963 -2.605 0.058", "H 0.844 -1.995 1.733", "H 0.472 1.108 -2.032", "H 0.740 -0.631 -2.334", "H 2.061 0.376 -1.682", "H -2.909 1.408 0.646", "H -3.740 -0.747 -0.069", "H -2.708 0.747 -1.667"], "the reactants' complex": ["C -1.107 1.208 3.048", "Si -0.619 0.403 1.441", "C -1.210 -1.358 1.341", "C 1.205 0.540 1.114", "O -1.387 1.254 0.181", "Si -2.698 2.276 0.121", "F 2.049 1.283 -2.459", "O 3.385 -0.566 -1.810", "O -0.422 0.658 -2.207", "O -0.411 -1.840 -2.389", "O 1.740 -2.461 -0.822", "H -0.622 0.680 3.886", "H -0.791 2.263 3.083", "H -2.197 1.165 3.212", "H -2.298 -1.420 1.504", "H -0.713 -1.974 2.109", "H -0.982 -1.792 0.355", "H 1.772 -0.021 1.875", "H 1.537 1.590 1.142", "H 1.458 0.124 0.127", "H -3.881 1.621 0.727", "H -2.400 3.530 0.852", "H -2.949 2.566 -1.308", "H -0.759 0.910 -1.293", "H 2.814 -1.277 -1.408", "H 4.018 -0.305 -1.121", "H 2.656 0.456 -2.153", "H -0.443 -0.395 -2.280", "H 0.540 0.946 -2.285", "H 0.330 -2.150 -1.809", "H -1.219 -2.223 -2.011", "H 2.078 -3.370 -0.877", "H 1.526 -2.323 0.115"], "saddle 1": ["C -0.748 1.475 -0.375", "Si 0.375 0.633 0.853", "C 1.366 -0.869 0.354", "C 0.822 1.525 2.427", "O -1.062 -0.348 1.631", "Si -1.743 -0.396 3.179", "F 2.041 1.736 -0.071", "O 2.371 1.384 -2.368", "O -2.140 -1.855 -0.038", "O -0.463 -2.177 -2.167", "O 0.378 0.134 -3.463", "H -1.532 2.024 0.173", "H -0.221 2.179 -1.032", "H -1.249 0.721 -1.001", "H 0.848 -1.806 0.606", "H 2.337 -0.862 0.874", "H 1.568 -0.863 -0.727", "H -0.028 2.120 2.797", "H 1.669 2.206 2.272", "H 1.106 0.807 3.214", "H -2.850 -1.371 3.089", "H -0.715 -0.839 4.143", "H -2.241 0.950 3.527", "H 2.207 1.549 -1.200", "H 3.165 0.842 -2.509", "H -1.527 -0.984 0.915", "H 1.588 0.872 -2.772", "H -1.551 -1.978 -0.828", "H -2.954 -1.452 -0.379", "H -0.830 -2.793 -2.822", "H 0.334 -2.618 -1.829", "H -0.391 0.725 -3.490", "H 0.069 -0.669 -2.981"], "the products' complex": ["C 0.982 -2.066 0.953", "Si -0.794 -1.995 0.422", "C -1.068 -0.942 -1.078", "C -1.595 -3.663 0.313", "O 1.858 1.423 -0.584", "Si 2.917 0.414 -1.368", "F -1.590 -1.199 1.662", "O -1.165 1.417 2.148", "O -0.250 2.497 -1.889", "O 1.336 1.614 2.040", "O -2.076 2.682 0.158", "H 1.377 -1.056 1.141", "H 1.099 -2.662 1.872", "H 1.593 -2.532 0.162", "H -2.142 -0.848 -1.306", "H -0.651 0.065 -0.928", "H -0.569 -1.391 -1.952", "H -2.669 -3.576 0.081", "H -1.119 -4.253 -0.488", "H -1.485 -4.220 1.258", "H 3.676 1.155 -2.408", "H 2.203 -0.715 -2.011", "H 3.843 -0.091 -0.331", "H 1.102 1.822 -1.090", "H -1.373 0.459 2.038", "H -1.556 1.919 1.320", "H -0.118 1.515 2.119", "H -0.060 3.344 -2.325", "H -0.563 1.911 -2.597", "H 1.582 1.566 1.078", "H 1.651 2.476 2.355", "H -2.918 2.314 -0.153", "H -1.456 2.616 -0.610"]}, "run_times": ["search by a learned potential (OrbMol-v2) plus a model of solvation (33 atoms): 1,014 s on 32 vCPUs (AMD EPYC).", "convergence of saddles, with the descents to their ends, by B3LYP-D4 in C-PCM water, in PySCF (33 atoms): 1,069 s on 8 vCPUs (AMD EPYC).", "relaxation of the lowest candidates by B3LYP-D4 in C-PCM water, in PySCF, 2 runs (33 atoms): 426 to 456 s each on 8 vCPUs (Intel Xeon).", "vibrations by B3LYP-D4 in C-PCM water, in PySCF, 3 runs (33 atoms): 703 to 1,349 s each on 32 vCPUs (AMD EPYC).", "search by a learned potential (OrbMol-v2) plus a model of solvation, 3 runs (14 to 18 atoms): 19 to 392 s each on 16 vCPUs (AMD EPYC, Intel Xeon).", "relaxation of the lowest candidates by B3LYP-D4 in C-PCM water, in PySCF, 5 runs (2 to 18 atoms): 12 to 288 s each on 4 vCPUs (AMD EPYC, Intel Xeon).", "vibrations by B3LYP-D4 in C-PCM water, in PySCF (18 atoms): 165 s on 16 vCPUs (AMD EPYC).", "vibrations by B3LYP-D4 in C-PCM water, in PySCF, 4 runs (2 to 15 atoms): 7 to 311 s each on 4 vCPUs (AMD EPYC).", "search by a learned potential (OrbMol-v2) plus a model of solvation, 2 runs (2 to 6 atoms): 11 to 18 s each on 4 vCPUs (AMD EPYC).", "def2-TZVPD single points in PySCF, in four functionals in SMD water, and in ωB97M-V also in C-PCM and a vacuum, 3 runs (33 atoms): 580 to 590 s each on 8 vCPUs (AMD EPYC).", "def2-TZVPD single points in PySCF, in four functionals in SMD water, and in ωB97M-V also in C-PCM and a vacuum, 5 runs (2 to 18 atoms): 11 to 234 s each on 4 vCPUs (AMD EPYC)."]}